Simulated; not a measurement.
{"subject": "Diffusion of N along the Σ13 (431)[-111] symmetric tilt boundary of Cu (fcc)", "series": ["Solutes and the host's own atoms diffusing along the Σ13 (431)[-111] symmetric tilt boundary of Cu (fcc), in which the moving element changes", "Diffusion of N along grain boundaries of Cu (fcc), in which the boundary changes", "Diffusion of N along the Σ13 (431)[-111] symmetric tilt boundary of metals, in which the host changes"], "method": "Plane-wave PAW r²SCAN, at a cutoff of 510 eV, with no spin–orbit coupling, zero-point energy, tunnelling or entropy. The periodic cell has 204 sites and one defect, 9.8 Å from its images. Its size is fixed, as are the atoms at its second boundary, 12.2 Å away. The perfect crystal's cell has 108 sites, and meshes that are about as dense. A learned potential proposed the defect's forms and the hops between them, some of several atoms at once, within about 4.5 Å of the boundary. An optimiser of ours then relaxed on r²SCAN's forces the forms that might be lowest, and the forms and saddles of the lowest routes, aiming at 0.03 eV/Å, on 4 k-points and with a Gaussian smearing of 0.25 eV. Those runs had no spin. Hops in which atoms pass from site to site in a ring round the cell were left out. Each relaxed hop was traced from end to end, in steps that move no atom by more than about 1 Å, so a short one may have no points but its ends and its top. No frequencies were calculated. Each energy is a single point on 25 k-points, with a search for lower electronic states, extrapolated from a smearing of 0.15 eV. There the program solves a few k-points and interpolates to the rest, and the search's trials take a coarser mesh. The other methods are such single points on r²SCAN's deciding structures, on 25 k-points, scaled to their own volume of Cu: PBEsol (480 eV, lengths × 0.9964) and RPBE (480 eV, lengths × 1.0269). Lengths, charges and moments are r²SCAN's. A route is a chain of hops that carries N on without end, at least partly along the named direction, and its migration barrier is its highest point over that defect's lowest form. Each activation energy counts from the lowest state in its own cell, so where the boundary binds the mover it can have a higher one than the crystal and still carry more. An activation energy adds the cost of forming that defect from the lowest state of N in the same cell, with the host's atoms taken from or given to the perfect crystal. N was made to travel only as an interstitial.", "known_errors": "In random cases without a gap, a second search, twice as hard and on another potential, changed the easiest direction's value by 0.03 eV on average (2% of the mean value), and by over 0.1 eV in 4 of 32, and the other direction's by 0.02 eV on average (1% of the mean value), and by over 0.1 eV in 3 of 32. In tests, mostly of metals' grain boundaries, a new search in a cell of about twice the area changed the easiest direction's value by 0.15 eV on average (8% of the mean value), and by over 0.1 eV in 7 of 12, and the other direction's by 0.13 eV on average (6% of the mean value), and by over 0.1 eV in 3 of 11. One ordered boundary or interface at 0 K isn't a real one, which is more disordered and has many routes.", "lab_check": "This sort missed its lab check, of activation energies in metals. Differences between guests in one metal were off by 0.41 eV, or 148% of their measured size. Differences between metals' self-diffusion were off by 0.50 eV, or 54% of their measured size. Most guests' measurements are of the triple product, which includes segregation, and were compared with the route's top over the guest in the perfect crystal. The median of three of our higher-energy boundaries stood for a polycrystal. Each was taken in its easiest direction, though a real polycrystal needs the harder ones too.", "clean_boundary": {"method": "r²SCAN", "crystal": "fcc", "sigma": 13, "disorientation_deg": 27.8, "energy_J_m2": 0.94, "excess_volume_A": 0.28, "work_of_separation_J_m2": 2.81, "roomiest_hole_radius_A": 1.92, "roomiest_hole_radius_in_the_bulk_A": 1.79, "repeat_in_coincidence_cells": 1, "found_by": "A search of 692 trials on interatomic potentials, ranked by the learned PET-MAD, varied the grains' slide, the boundary's number of atoms and its repeat, at the crystal's composition. r²SCAN relaxed the lowest candidates, and this is the lowest of those that ended soundly, or the simplest that ties with it. Another form lies within 3% of its energy."}, "in_the_perfect_crystal": [{"defect": "N on a site", "searched": {"PET-MAD": {"starts": 5, "forms": 1}, "r²SCAN": {"forms": 1}}, "forms": [{"form": "A", "N": {"neighbours_A": {"Cu": [1.88, 1.89, 1.89, 1.89, 1.98]}, "next_atom_beyond_those_A": 3.03, "Voronoi_volume_A3": 9.6, "from_the_nearest_Cu_site_A": 1.63, "Bader_charge_e": -1.16}, "over_the_lowest_form_eV": {"r²SCAN": 0.0}}], "lowest_form_over_the_lowest_state_of_N_here_eV": {"r²SCAN": 0.8, "PBEsol": 0.87, "RPBE": 0.69}}, {"defect": "N as an interstitial", "searched": {"PET-MAD": {"starts": 23, "forms": 2, "paths": 8}, "r²SCAN": {"forms": 2, "paths": 1, "further_tops_looked_at": 3}}, "forms": [{"form": "A", "N": {"neighbours_A": {"Cu": [1.91, 1.91, 1.91, 1.91, 1.91, 1.92]}, "next_atom_beyond_those_A": 3.14, "Voronoi_volume_A3": 7.0, "Bader_charge_e": -1.26}, "over_the_lowest_form_eV": {"r²SCAN": 0.0}}, {"form": "B", "N": {"neighbours_A": {"Cu": [1.81, 1.81, 1.81, 1.82]}, "next_atom_beyond_those_A": 2.98, "Voronoi_volume_A3": 8.7, "Bader_charge_e": -1.09}, "over_the_lowest_form_eV": {"r²SCAN": 1.08}}], "lowest_form_over_the_lowest_state_of_N_here_eV": {"r²SCAN": 0.0, "PBEsol": 0.0, "RPBE": 0.0}, "main_hops": [{"hop": 1, "between_forms": ["A", "B"], "atoms_that_move_A": [["N", 1.55]], "N_at_the_top": {"neighbours_A": {"Cu": [1.81, 1.81, 1.81, 1.82]}, "next_atom_beyond_those_A": 2.98, "Voronoi_volume_A3": 8.7, "Bader_charge_e": -1.09}, "top": "Its higher end, as no barrier was found between the two.", "top_over_its_two_ends_eV": {"r²SCAN": [1.08, 0.0]}, "top_over_the_lowest_form_eV": {"r²SCAN": 1.08}}], "lowest_route_in_any_direction": {"hops_in_a_repeat": 2, "repeat_A": 2.53, "highest_hop": 1, "migration_barrier_eV": {"r²SCAN": 1.08, "PBEsol": 1.08, "RPBE": 0.86}}}], "at_the_boundary": [{"defect": "N on a site", "searched": {"PET-MAD": {"starts": 30, "forms": 13}, "r²SCAN": {"forms": 1}}, "forms": [{"form": "A", "N": {"height_A": 0.0, "neighbours_A": {"Cu": [2.01, 2.02, 2.02, 2.02, 2.02, 2.03]}, "next_atom_beyond_those_A": 2.68, "Voronoi_volume_A3": 8.7, "from_the_nearest_Cu_site_A": 0.74, "Bader_charge_e": -1.17}, "over_the_lowest_form_eV": {"r²SCAN": 0.0}}]}, {"defect": "N as an interstitial", "searched": {"PET-MAD": {"starts": 109, "forms": 21, "paths": 273}, "r²SCAN": {"forms": 7, "paths": 8, "further_tops_looked_at": 13}}, "forms": [{"form": "A", "N": {"height_A": 1.21, "neighbours_A": {"Cu": [1.96, 1.99, 2.0, 2.02, 2.09, 2.1, 2.26]}, "next_atom_beyond_those_A": 3.04, "Voronoi_volume_A3": 8.2, "Bader_charge_e": -1.22}, "over_the_lowest_form_eV": {"r²SCAN": 0.0}}, {"form": "B", "N": {"height_A": 0.02, "neighbours_A": {"Cu": [1.9, 1.93, 1.96, 1.97, 2.02, 2.02]}, "next_atom_beyond_those_A": 3.15, "Voronoi_volume_A3": 8.1, "Bader_charge_e": -1.23}, "over_the_lowest_form_eV": {"r²SCAN": 0.07}}, {"form": "C", "N": {"height_A": 0.0, "neighbours_A": {"Cu": [1.98, 1.98, 2.01, 2.01, 2.09, 2.19, 2.21]}, "next_atom_beyond_those_A": 2.87, "Voronoi_volume_A3": 8.0, "Bader_charge_e": -1.21}, "over_the_lowest_form_eV": {"r²SCAN": 0.13}}, {"form": "D", "N": {"height_A": 1.41, "neighbours_A": {"Cu": [1.96, 1.97, 1.97, 2.01, 2.07]}, "next_atom_beyond_those_A": 2.41, "Voronoi_volume_A3": 8.8, "Bader_charge_e": -1.15}, "over_the_lowest_form_eV": {"r²SCAN": 0.22}}, {"form": "E", "N": {"height_A": 1.22, "neighbours_A": {"Cu": [1.94, 1.96, 1.98, 2.01, 2.09, 2.12]}, "next_atom_beyond_those_A": 2.74, "Voronoi_volume_A3": 8.6, "Bader_charge_e": -1.17}, "over_the_lowest_form_eV": {"r²SCAN": 0.24}}, {"form": "F", "N": {"height_A": 1.48, "neighbours_A": {"Cu": [1.88, 1.89, 1.92, 1.94, 2.01]}, "next_atom_beyond_those_A": 2.39, "Voronoi_volume_A3": 8.2, "Bader_charge_e": -1.17}, "over_the_lowest_form_eV": {"r²SCAN": 0.76}}], "lowest_form_over_the_lowest_state_of_N_here_eV": {"r²SCAN": 0.0, "PBEsol": 0.0, "RPBE": 0.0}, "main_hops": [{"hop": 1, "between_forms": ["E", "D"], "atoms_that_move_A": [["N", 1.24]], "N_at_the_top": {"height_A": 1.29, "neighbours_A": {"Cu": [1.94, 1.94, 2.03, 2.09, 2.1, 2.31]}, "next_atom_beyond_those_A": 2.61, "Voronoi_volume_A3": 8.8, "Bader_charge_e": -1.16}, "top_over_its_two_ends_eV": {"r²SCAN": [0.15, 0.17]}, "top_over_the_lowest_form_eV": {"r²SCAN": 0.39}}, {"hop": 2, "between_forms": ["A", "D"], "atoms_that_move_A": [["N", 1.81]], "N_at_the_top": {"height_A": 1.43, "neighbours_A": {"Cu": [1.93, 1.95, 2.06, 2.12, 2.12, 2.28]}, "next_atom_beyond_those_A": 2.68, "Voronoi_volume_A3": 8.8, "Bader_charge_e": -1.15}, "top_over_its_two_ends_eV": {"r²SCAN": [0.41, 0.18]}, "top_over_the_lowest_form_eV": {"r²SCAN": 0.41}}, {"hop": 3, "between_forms": ["C", "A"], "atoms_that_move_A": [["N", 3.0]], "N_at_the_top": {"height_A": 0.93, "neighbours_A": {"Cu": [1.86, 1.88, 1.89, 1.91, 2.16]}, "next_atom_beyond_those_A": 2.48, "Voronoi_volume_A3": 8.8, "Bader_charge_e": -1.15}, "top_over_its_two_ends_eV": {"r²SCAN": [0.42, 0.55]}, "top_over_the_lowest_form_eV": {"r²SCAN": 0.55}}, {"hop": 4, "between_forms": ["C", "D"], "atoms_that_move_A": [["N", 2.36]], "N_at_the_top": {"height_A": 0.45, "neighbours_A": {"Cu": [1.85, 1.86, 1.99, 2.0, 2.03]}, "next_atom_beyond_those_A": 2.69, "Voronoi_volume_A3": 9.2, "Bader_charge_e": -1.15}, "top_over_its_two_ends_eV": {"r²SCAN": [0.44, 0.35]}, "top_over_the_lowest_form_eV": {"r²SCAN": 0.57}}, {"hop": 5, "between_forms": ["B", "D"], "atoms_that_move_A": [["N", 2.13]], "N_at_the_top": {"height_A": 0.65, "neighbours_A": {"Cu": [1.85, 1.86, 1.96, 2.09]}, "next_atom_beyond_those_A": 2.53, "Voronoi_volume_A3": 9.6, "Bader_charge_e": -1.11}, "top_over_its_two_ends_eV": {"r²SCAN": [0.61, 0.46]}, "top_over_the_lowest_form_eV": {"r²SCAN": 0.68}}, {"hop": 6, "between_forms": ["E", "F"], "atoms_that_move_A": [["N", 1.57]], "N_at_the_top": {"height_A": 1.3, "neighbours_A": {"Cu": [1.87, 1.89, 1.9, 1.91, 1.92]}, "next_atom_beyond_those_A": 2.71, "Voronoi_volume_A3": 8.2, "Bader_charge_e": -1.17}, "top_over_its_two_ends_eV": {"r²SCAN": [0.53, 0.01]}, "top_over_the_lowest_form_eV": {"r²SCAN": 0.77}}, {"hop": 7, "between_forms": ["F", "B"], "atoms_that_move_A": [["N", 2.45]], "N_at_the_top": {"height_A": 0.51, "neighbours_A": {"Cu": [1.85, 1.85, 1.96, 1.98, 2.05]}, "next_atom_beyond_those_A": 2.44, "Voronoi_volume_A3": 8.3, "Bader_charge_e": -1.19}, "top_over_its_two_ends_eV": {"r²SCAN": [0.27, 0.95]}, "top_over_the_lowest_form_eV": {"r²SCAN": 1.03}}], "lowest_route_along_[-111]": {"hops_in_a_repeat": 3, "repeat_A": {"[-111]": 6.19, "[2-57]": 0.0}, "highest_hop": 4, "migration_barrier_eV": {"r²SCAN": 0.57, "PBEsol": 0.6, "RPBE": 0.44}}, "lowest_route_along_[2-57]": {"hops_in_a_repeat": 4, "repeat_A": {"[-111]": 2.06, "[2-57]": 5.26}, "highest_hop": 7, "migration_barrier_eV": {"r²SCAN": 1.03, "PBEsol": 1.1, "RPBE": 0.85}}}], "result": {"in the perfect crystal": {"carried_in_r²SCAN_by": "N as an interstitial", "activation_energy_eV": {"r²SCAN": 1.08, "PBEsol": 1.08, "RPBE": 0.86}}, "along [-111]": {"carried_in_r²SCAN_by": "N as an interstitial", "activation_energy_eV": {"r²SCAN": 0.57, "PBEsol": 0.6, "RPBE": 0.44}}, "along [2-57]": {"carried_in_r²SCAN_by": "N as an interstitial", "activation_energy_eV": {"r²SCAN": 1.03, "PBEsol": 1.1, "RPBE": 0.85}}, "segregation_energy_eV_negative_if_bound": {"r²SCAN": -0.75, "PBEsol": -0.76, "RPBE": -0.54}, "easiest_top_over_the_lowest_state_in_the_perfect_crystal_eV": {"r²SCAN": -0.18, "PBEsol": -0.17, "RPBE": -0.1}, "easiest_direction_less_the_perfect_crystal_eV": {"r²SCAN": -0.51, "PBEsol": -0.48, "RPBE": -0.42}, "agreement": "The methods agree on the sign. In r²SCAN, PBEsol and RPBE the activation energy is lower along the boundary. They span 0.09 eV, or 18% of the largest.", "with_the_segregation_energy_counted": {"about": "That difference plus the segregation energy is the change in the activation energy of the flux of N, while it's dilute and in equilibrium with the perfect crystal. A strongly bound one soon fills its sites, and then gains less.", "easiest_direction_less_the_perfect_crystal_eV": {"r²SCAN": -1.26, "PBEsol": -1.25, "RPBE": -0.96}, "agreement": "The methods agree on the sign. In r²SCAN, PBEsol and RPBE that flux has a lower activation energy along the boundary. They span 0.30 eV, or 24% of the largest."}, "log10_rates": {"about": "The common logarithm of (kT/h) exp(−E/kT), per second, with that activation energy as E. The prefactor is assumed, and entropies and correlation are left out, so it may be off by a few powers of ten.", "at_100_C": {"easiest direction": {"r²SCAN": 5.2, "PBEsol": 4.8, "RPBE": 6.9, "spread": 2.1}, "perfect crystal": {"r²SCAN": -1.7, "PBEsol": -1.7, "RPBE": 1.3, "spread": 3.0}}, "at_400_C": {"easiest direction": {"r²SCAN": 8.9, "PBEsol": 8.7, "RPBE": 9.9, "spread": 1.2}, "perfect crystal": {"r²SCAN": 5.1, "PBEsol": 5.1, "RPBE": 6.7, "spread": 1.6}}}}, "structures": {"of": "N as an interstitial, at the boundary, relaxed in r²SCAN", "cell_A": [[8.2576, 5.2632, 0.0], [-2.0644, 10.5264, 0.0], [0.0, 0.0, 24.3957]], "boundary_at_z_A": 12.2, "symbols": "Cu Cu Cu Cu Cu Cu Cu Cu Cu Cu Cu Cu Cu Cu Cu Cu Cu Cu Cu Cu Cu Cu Cu Cu Cu Cu Cu Cu Cu Cu Cu Cu Cu Cu Cu Cu Cu Cu Cu Cu Cu Cu Cu Cu Cu Cu Cu Cu Cu Cu Cu Cu Cu Cu Cu Cu Cu Cu Cu Cu Cu Cu Cu Cu Cu Cu Cu Cu Cu Cu Cu Cu Cu Cu Cu Cu Cu Cu Cu Cu Cu Cu Cu Cu Cu Cu Cu Cu Cu Cu Cu Cu Cu Cu Cu Cu Cu Cu Cu Cu Cu Cu Cu Cu Cu Cu Cu Cu Cu Cu Cu Cu Cu Cu Cu Cu Cu Cu Cu Cu Cu Cu Cu Cu Cu Cu Cu Cu Cu Cu Cu Cu Cu Cu Cu Cu Cu Cu Cu Cu Cu Cu Cu Cu Cu Cu Cu Cu Cu Cu Cu Cu Cu Cu Cu Cu Cu Cu Cu Cu Cu Cu Cu Cu Cu Cu Cu Cu Cu Cu Cu Cu Cu Cu Cu Cu Cu Cu Cu Cu Cu Cu Cu Cu Cu Cu Cu Cu Cu Cu Cu Cu Cu Cu Cu Cu Cu Cu Cu Cu Cu Cu Cu Cu N", "lowest_form_A": [[6.18, 1.46, 0.0], [4.1, 2.84, 0.0], [1.8, 4.2, 0.0], [1.98, 0.0, 0.0], [4.14, 0.5, 1.17], [2.09, 2.03, 1.32], [6.15, 3.35, 1.59], [6.15, 3.35, 22.8], [2.09, 2.03, 23.08], [4.14, 0.5, 23.23], [8.25, 6.72, 0.0], [6.16, 8.1, 0.0], [3.86, 9.46, 0.0], [4.05, 5.27, 0.0], [6.21, 5.77, 1.17], [4.15, 7.3, 1.32], [8.21, 8.61, 1.59], [8.21, 8.61, 22.8], [4.15, 7.3, 23.08], [6.21, 5.77, 23.23], [10.31, 11.99, 0.0], [8.23, 13.37, 0.0], [5.92, 14.73, 0.0], [6.11, 10.53, 0.0], [8.27, 11.03, 1.17], [6.22, 12.56, 1.32], [10.28, 13.88, 1.59], [10.28, 13.88, 22.8], [6.22, 12.56, 23.08], [8.27, 11.03, 23.23], [4.14, 4.72, 2.22], [6.25, 0.92, 2.39], [4.14, 2.36, 2.74], [2.04, 3.78, 3.06], [6.22, 5.18, 3.52], [2.09, 1.36, 3.8], [6.2, 2.76, 4.13], [4.13, 4.17, 4.56], [6.22, 0.34, 4.85], [4.15, 1.76, 5.2], [2.07, 3.18, 5.56], [6.21, 4.59, 5.93], [2.08, 0.76, 6.25], [6.21, 2.17, 6.61], [4.14, 3.59, 6.98], [2.07, 5.01, 7.33], [4.16, 1.18, 7.62], [2.08, 2.59, 8.04], [6.2, 3.99, 8.38], [2.07, 0.17, 8.66], [6.24, 1.57, 9.1], [4.13, 2.99, 9.42], [2.04, 4.43, 9.8], [4.16, 0.62, 9.99], [2.12, 1.98, 10.56], [6.17, 3.32, 10.84], [4.12, 4.83, 11.03], [6.23, 5.31, 12.24], [2.08, 3.82, 12.2], [4.16, 2.47, 12.12], [6.44, 1.1, 12.02], [4.08, 4.73, 13.38], [6.14, 3.21, 13.5], [2.11, 1.87, 13.73], [4.09, 0.49, 14.45], [2.0, 4.22, 14.64], [4.11, 2.86, 14.95], [6.2, 1.46, 15.27], [2.02, 0.04, 15.71], [6.16, 3.87, 16.02], [2.06, 2.45, 16.36], [4.13, 1.07, 16.78], [2.03, 4.91, 17.06], [4.1, 3.49, 17.42], [6.2, 2.08, 17.77], [2.06, 0.67, 18.14], [6.18, 4.5, 18.47], [2.04, 3.1, 18.83], [4.13, 1.69, 19.19], [6.19, 0.27, 19.54], [4.11, 4.11, 19.84], [6.19, 2.7, 20.26], [2.08, 1.31, 20.6], [6.2, 5.12, 20.89], [2.02, 3.74, 21.32], [4.14, 2.32, 21.64], [6.24, 0.88, 22.01], [4.12, 4.68, 22.19], [6.2, 9.98, 2.22], [8.31, 6.18, 2.39], [6.21, 7.62, 2.75], [4.1, 9.04, 3.06], [8.28, 10.44, 3.51], [4.16, 6.63, 3.8], [8.27, 8.02, 4.14], [6.19, 9.43, 4.56], [8.28, 5.6, 4.86], [6.22, 7.02, 5.21], [4.13, 8.44, 5.56], [8.27, 9.85, 5.93], [4.15, 6.02, 6.26], [8.28, 7.43, 6.63], [6.2, 8.85, 6.98], [4.14, 10.27, 7.32], [6.22, 6.44, 7.64], [4.15, 7.85, 8.04], [8.26, 9.24, 8.38], [4.14, 5.43, 8.68], [8.32, 6.83, 9.14], [6.21, 8.25, 9.43], [4.12, 9.7, 9.78], [6.23, 5.88, 10.01], [4.2, 7.24, 10.55], [8.25, 8.6, 10.87], [6.21, 10.1, 11.03], [8.35, 10.6, 12.25], [4.13, 9.12, 12.17], [6.23, 7.73, 12.11], [8.49, 6.36, 12.03], [6.14, 9.98, 13.37], [8.22, 8.46, 13.49], [4.24, 7.16, 13.71], [6.18, 5.76, 14.46], [4.06, 9.57, 14.6], [6.18, 8.14, 14.95], [8.3, 6.72, 15.25], [4.1, 5.32, 15.72], [8.21, 9.09, 16.06], [4.11, 7.73, 16.31], [6.2, 6.35, 16.78], [4.08, 10.16, 17.07], [6.15, 8.75, 17.43], [8.26, 7.33, 17.79], [4.12, 5.94, 18.14], [8.24, 9.76, 18.48], [4.1, 8.36, 18.83], [6.19, 6.95, 19.2], [8.26, 5.53, 19.54], [6.17, 9.37, 19.84], [8.25, 7.96, 20.27], [4.14, 6.58, 20.6], [8.27, 10.39, 20.89], [4.09, 9.0, 21.32], [6.2, 7.58, 21.65], [8.31, 6.15, 22.01], [6.18, 9.95, 22.19], [8.27, 15.25, 2.21], [10.38, 11.44, 2.39], [8.27, 12.88, 2.74], [6.17, 14.3, 3.06], [10.35, 15.7, 3.51], [6.22, 11.89, 3.8], [10.33, 13.28, 4.13], [8.26, 14.69, 4.56], [10.35, 10.86, 4.86], [8.28, 12.28, 5.2], [6.2, 13.7, 5.56], [10.33, 15.11, 5.92], [6.21, 11.29, 6.25], [10.34, 12.7, 6.62], [8.26, 14.11, 6.97], [6.2, 15.53, 7.33], [8.29, 11.7, 7.63], [6.2, 13.11, 8.03], [10.33, 14.52, 8.37], [6.2, 10.69, 8.67], [10.38, 12.09, 9.12], [8.26, 13.52, 9.42], [6.17, 14.94, 9.79], [8.28, 11.14, 9.99], [6.24, 12.51, 10.54], [10.34, 13.88, 10.8], [8.24, 15.37, 11.01], [10.37, 15.85, 12.22], [6.15, 14.37, 12.19], [8.24, 13.06, 12.02], [10.67, 11.62, 12.02], [8.19, 15.28, 13.35], [10.32, 13.79, 13.48], [6.15, 12.39, 13.76], [8.16, 10.92, 14.53], [6.12, 14.82, 14.6], [8.21, 13.39, 14.92], [10.36, 11.95, 15.2], [6.12, 10.57, 15.74], [10.28, 14.38, 16.01], [6.19, 13.0, 16.33], [8.25, 11.6, 16.8], [6.16, 15.43, 17.07], [8.23, 14.01, 17.4], [10.33, 12.6, 17.75], [6.18, 11.2, 18.15], [10.3, 15.02, 18.47], [6.17, 13.62, 18.82], [8.26, 12.22, 19.19], [10.33, 10.8, 19.53], [8.23, 14.63, 19.83], [10.32, 13.23, 20.26], [6.21, 11.84, 20.6], [10.33, 15.65, 20.89], [6.15, 14.26, 21.32], [8.27, 12.85, 21.64], [10.37, 11.41, 22.01], [8.25, 15.21, 22.19], [1.01, 6.82, 13.4]], "top_of_the_easiest_route_A": [[6.18, 1.46, 0.0], [4.1, 2.84, 0.0], [1.8, 4.2, 0.0], [1.98, 0.0, 0.0], [4.14, 0.5, 1.17], [2.09, 2.03, 1.32], [6.15, 3.35, 1.59], [6.15, 3.35, 22.8], [2.09, 2.03, 23.08], [4.14, 0.5, 23.23], [8.25, 6.72, 0.0], [6.16, 8.1, 0.0], [3.86, 9.46, 0.0], [4.05, 5.27, 0.0], [6.21, 5.77, 1.17], [4.15, 7.3, 1.32], [8.21, 8.61, 1.59], [8.21, 8.61, 22.8], [4.15, 7.3, 23.08], [6.21, 5.77, 23.23], [10.31, 11.99, 0.0], [8.23, 13.37, 0.0], [5.92, 14.73, 0.0], [6.11, 10.53, 0.0], [8.27, 11.03, 1.17], [6.22, 12.56, 1.32], [10.28, 13.88, 1.59], [10.28, 13.88, 22.8], [6.22, 12.56, 23.08], [8.27, 11.03, 23.23], [4.13, 4.68, 2.21], [6.25, 0.87, 2.38], [4.15, 2.32, 2.75], [2.04, 3.74, 3.07], [6.21, 5.12, 3.5], [2.09, 1.3, 3.79], [6.2, 2.69, 4.12], [4.13, 4.1, 4.56], [6.22, 0.26, 4.86], [4.16, 1.68, 5.2], [2.08, 3.09, 5.56], [6.2, 4.48, 5.92], [2.09, 0.66, 6.23], [6.23, 2.06, 6.62], [4.14, 3.47, 6.98], [2.07, 4.87, 7.33], [4.18, 1.07, 7.62], [2.08, 2.44, 8.04], [6.2, 3.83, 8.37], [2.09, 0.03, 8.62], [6.28, 1.46, 9.18], [4.1, 2.84, 9.47], [1.99, 4.19, 9.78], [4.18, 0.5, 9.94], [2.03, 1.75, 10.68], [6.17, 3.29, 10.87], [4.01, 4.7, 11.02], [6.01, 5.42, 12.17], [2.01, 3.82, 12.21], [4.14, 2.44, 12.24], [6.46, 1.14, 12.17], [4.04, 4.78, 13.39], [6.16, 3.35, 13.5], [2.09, 2.04, 13.92], [4.13, 0.64, 14.38], [1.99, 4.46, 14.63], [4.12, 2.99, 14.98], [6.23, 1.58, 15.25], [2.04, 0.19, 15.71], [6.17, 3.98, 16.02], [2.05, 2.62, 16.39], [4.13, 1.19, 16.76], [2.04, 5.03, 17.1], [4.11, 3.6, 17.43], [6.19, 2.17, 17.77], [2.06, 0.78, 18.14], [6.18, 4.59, 18.47], [2.04, 3.19, 18.86], [4.13, 1.77, 19.19], [6.2, 0.35, 19.53], [4.11, 4.18, 19.84], [6.19, 2.76, 20.26], [2.08, 1.37, 20.6], [6.21, 5.18, 20.89], [2.03, 3.79, 21.34], [4.14, 2.36, 21.65], [6.24, 0.92, 22.0], [4.13, 4.72, 22.18], [6.19, 9.94, 2.2], [8.31, 6.14, 2.38], [6.21, 7.58, 2.75], [4.1, 8.99, 3.08], [8.28, 10.38, 3.5], [4.15, 6.57, 3.8], [8.27, 7.95, 4.11], [6.19, 9.35, 4.55], [8.28, 5.52, 4.84], [6.22, 6.94, 5.2], [4.13, 8.35, 5.58], [8.27, 9.74, 5.91], [4.14, 5.92, 6.26], [8.29, 7.33, 6.58], [6.19, 8.74, 6.98], [4.13, 10.16, 7.34], [6.22, 6.32, 7.6], [4.15, 7.71, 8.08], [8.24, 9.09, 8.36], [4.13, 5.28, 8.68], [8.29, 6.72, 9.04], [6.2, 8.11, 9.46], [4.1, 9.54, 9.79], [6.22, 5.71, 9.91], [4.27, 7.09, 10.7], [8.2, 8.45, 10.92], [6.16, 10.02, 11.02], [8.28, 10.57, 12.17], [4.14, 9.11, 12.21], [6.19, 7.83, 12.32], [8.14, 6.44, 12.91], [6.13, 10.16, 13.37], [8.2, 8.71, 13.64], [4.15, 7.21, 13.81], [6.17, 5.87, 14.43], [4.06, 9.68, 14.6], [6.15, 8.27, 14.96], [8.25, 6.88, 15.37], [4.1, 5.44, 15.73], [8.22, 9.3, 16.06], [4.11, 7.86, 16.34], [6.18, 6.44, 16.79], [4.1, 10.28, 17.06], [6.16, 8.86, 17.42], [8.25, 7.45, 17.81], [4.12, 6.04, 18.15], [8.24, 9.87, 18.48], [4.11, 8.45, 18.84], [6.19, 7.03, 19.2], [8.26, 5.61, 19.55], [6.17, 9.44, 19.84], [8.25, 8.03, 20.28], [4.14, 6.64, 20.6], [8.27, 10.45, 20.89], [4.09, 9.05, 21.34], [6.2, 7.62, 21.66], [8.31, 6.18, 22.01], [6.2, 9.99, 22.18], [8.26, 15.2, 2.2], [10.38, 11.41, 2.39], [8.28, 12.84, 2.75], [6.16, 14.26, 3.07], [10.34, 15.64, 3.51], [6.22, 11.82, 3.79], [10.33, 13.22, 4.14], [8.26, 14.62, 4.55], [10.35, 10.79, 4.86], [8.28, 12.2, 5.2], [6.2, 13.6, 5.55], [10.34, 15.01, 5.94], [6.21, 11.18, 6.24], [10.35, 12.59, 6.64], [8.26, 13.99, 6.95], [6.2, 15.42, 7.29], [8.29, 11.55, 7.59], [6.22, 12.97, 8.03], [10.33, 14.36, 8.4], [6.19, 10.57, 8.67], [10.41, 11.9, 9.15], [8.31, 13.28, 9.35], [6.21, 14.79, 9.7], [8.26, 10.96, 9.93], [6.31, 12.45, 10.68], [10.4, 13.63, 10.89], [8.47, 15.01, 10.9], [10.48, 15.8, 12.17], [6.14, 14.52, 12.14], [8.29, 12.96, 12.3], [10.55, 11.59, 12.33], [8.26, 15.4, 13.32], [10.29, 13.82, 13.54], [6.22, 12.58, 13.75], [8.23, 11.2, 14.39], [6.14, 14.96, 14.63], [8.24, 13.56, 14.95], [10.34, 12.11, 15.29], [6.17, 10.71, 15.71], [10.29, 14.53, 16.01], [6.19, 13.12, 16.34], [8.26, 11.73, 16.76], [6.17, 15.54, 17.09], [8.23, 14.13, 17.41], [10.32, 12.72, 17.78], [6.18, 11.3, 18.13], [10.31, 15.13, 18.46], [6.17, 13.71, 18.83], [8.26, 12.3, 19.19], [10.33, 10.88, 19.55], [8.24, 14.7, 19.83], [10.32, 13.3, 20.27], [6.21, 11.89, 20.59], [10.34, 15.71, 20.88], [6.16, 14.31, 21.34], [8.26, 12.88, 21.65], [10.37, 11.45, 22.01], [8.26, 15.25, 22.18], [1.08, 0.37, 11.75]]}, "run_times": ["search for forms and paths on the learned potential PET-MAD, 16 runs (108 to 205 atoms): 1 to 692 s each on 8 vCPUs (AMD EPYC, AMD EPYC 9755, Intel Xeon).", "search for forms and paths on the learned potential PET-MAD (205 atoms): 7,165 s on 16 vCPUs (AMD EPYC 9755).", "force constants on the learned potential PET-MAD, from which DFT's optimiser starts, 10 runs (204 to 205 atoms): 81 to 259 s each on 8 vCPUs (AMD EPYC 9755).", "r²SCAN relaxations of forms, paths and saddles in the DFT code, 14 runs (204 to 205 atoms): 12 to 174 s each on one H100.", "r²SCAN single point, with a search for lower electronic states, in the DFT code, 18 runs (108 to 205 atoms): 39 to 82 s each on one H100.", "PBEsol stresses of the perfect crystal, for its lattice, in the DFT code (1 atoms): 4 s on 16 vCPUs (AMD EPYC).", "PBEsol single point, with a search for lower electronic states, in the DFT code, 10 runs (108 to 205 atoms): 23 to 40 s each on one H100.", "RPBE stresses of the perfect crystal, for its lattice, in the DFT code (1 atoms): 5 s on 16 vCPUs (AMD EPYC).", "RPBE single point, with a search for lower electronic states, in the DFT code, 10 runs (108 to 205 atoms): 25 to 41 s each on one H100.", "r²SCAN single point, with a search for lower electronic states, in the DFT code (204 atoms): 1,043 s on 32 vCPUs (Intel Xeon).", "r²SCAN relaxations of forms, paths and saddles in the DFT code, 5 runs (108 to 109 atoms): 190 to 2,265 s each on 8 vCPUs (AMD EPYC 9755).", "r²SCAN single point, with a search for lower electronic states, in the DFT code (108 atoms): 481 s on 16 vCPUs (AMD EPYC)."]}